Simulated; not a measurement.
{"formula": "Fr2RbMoF6", "space_group": "Fm-3m", "property": "magnetic ordering temperature, exchange couplings and magnons", "method": {"name": "r²SCAN+U (U = 2.7 eV on Mo) fit to collinear orders' energies, with a classical Monte Carlo", "program": "The DFT code and UppASD 6.0.2", "known_error": "On oxides and fluorides with a U it was mostly too low, and came within a quarter of the measured ordering temperature for 7 of 9 in our first test but only 1 of 11 in a second, where it gave 0.1 to 2 times the measured one, and it was far too high for a ferromagnetic iodide."}, "notes": ["These values belong to the calculated collinear order, which may well not be the real one, and another order would have others.", "The couplings are from the energies of collinear orders, with the relaxed crystal held. 8 runs were made, in cells of up to 40 atoms. The k-meshes have 12 to 36 points.", "The model leaves out anisotropy, which can hold a collinear order against a small gain.", "The Curie–Weiss temperature is much rougher than an ordering temperature, and can have the wrong sign where couplings compete.", "A coupling's neighbours are the number of such pairs that an atom of its first site has, on average.", "With the same couplings, quantum spins S would have mean-field and Curie–Weiss temperatures (S + 1)/S times as large as these classical ones.", "With a U the couplings and magnons may still be too strong. Classical spins order too low, which can hide that in the temperature.", "The values leave out spin–orbit coupling.", "The remaining notes are on the crystal's structure and ground state.", "Nearly all the compounds of Fr from which the hull is built are copies of like elements' compounds, so a missing competing phase is likelier than usual.", "The gap in r²SCAN+U may be too narrow, but a U on Mo or W can also open a gap in a crystal that is really a metal.", "r²SCAN+U can choose the wrong magnetic order, or give one to a crystal that really has none."], "caution": "Some of these results are doubtful; see the notes after them.", "structure": {"cell": {"a": 9.487}, "sites": [["Fr", "8c", 0.25, 0.25, 0.25], ["Rb", "4a", 0, 0, 0], ["Mo", "4b", 0.5, 0.5, 0.5], ["F", "24e", 0.2821, 0, 0]], "relaxed_in": "r²SCAN+U (U = 2.7 eV on Mo)", "starting_structure": "a guess, made by putting other elements into another crystal's structure, with its cell estimated from like compounds, by learned potentials and a fit to DFT's volumes"}, "values": {"curie_temperature_K": null, "mean_field_temperature_K": null, "curie_weiss_temperature_K": -0.95, "model_keeps_the_order": false, "magnon_bandwidth_meV": null, "mean_spins_with_what_they_induce_μB": {"Mo": 3.0}, "chief_couplings": [{"pair": "Mo–Mo", "distance_Å": 6.71, "neighbours": 12, "J_meV": -0.02}]}, "ground_state": {"method": "r²SCAN+U", "program": "dft", "energy_above_hull_meV_per_atom": 0, "magnetic_order": "ferromagnetic", "kind_of_order_is_decided_in_this_method": false}, "notes_on_the_results": {"notes": ["They are fitted to E = −Σ J e·e over pairs of unit vectors, so a positive J favours parallel spins. There is 1 coupling, out to 6.7 Å, which takes in those of longer bonds. The fit misses the energies by 0.01 meV per spin, where those energies span 0.16 meV per spin. One of the orders lies 0.15 meV per spin below the calculated order.", "All of one atom's couplings add up to: Mo −0.24 meV.", "Cooled in UppASD, the model ends in a spiral or canted state, 0.16 meV per spin below this order. In that state the Mo–Mo pairs at 6.71 Å that are parallel in this order have a mean cosine of −0.33.", "In a classical Monte Carlo (UppASD) the cooled state orders at 0.11 K, against 0.32 K in mean field. Since that state isn't the collinear order that was calculated, neither of its temperatures is given as a value. In one direction its order has next to no stiffness, since its layers or chains are hardly coupled or since couplings cancel, and a lone layer or chain of such spins never quite orders. So the Monte Carlo's figure is only an estimate: the temperature at which the order spreads across the finite sample that was simulated, or across one of its layers. Whether and where the real crystal orders would depend on its anisotropy and on quantum fluctuations, which are left out.", "The remaining notes are on the crystal's structure and ground state.", "The magnetic order is undecided, since the lowest states are too close to rank with confidence.", "The gap depends on the order: in r²SCAN+U and on the same k-points, another state, with opposed spins and no net moment, has a gap that is 0.07 eV wider."]}, "run_times": {"this_property": ["r²SCAN+U single point, 4 runs (20 atoms, spin-polarised): from 35 s (25 k-points) to 1.7 min (36 k-points) on 4 vCPUs (Intel Xeon), summing to 4.6 min.", "r²SCAN+U single point, 4 runs (40 atoms, spin-polarised): from 39 s to 76 s (both of those: 16 k-points) on 16 vCPUs (Intel Xeon), summing to 3.8 min.", "UppASD, classical Heisenberg Monte Carlo temperature scan with the model's ground state (1 spin and 6 couplings per cell, supercells of some thousands of spins): 26 s on 16 vCPUs (Intel Xeon).", "Together these used 87 vCPU-minutes."]}}